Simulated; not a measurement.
{"material": "amorphous Sc₀.₇Ga₀.₃O₁.₅ on InGaAs₂", "family": "amorphous insulators on silicon, germanium and other cubic channels", "design": {"channel": "InGaAs2", "host": "Sc", "guest": "Ga", "share": 0.3, "nitrogen": 0}, "what": "one periodic stack of amorphous Sc₀.₇Ga₀.₃O₁.₅ and InGaAs₂(001), with two interfaces", "formula": "Ga42In24Sc42As40O102", "method": "A stack is periodic, with two abrupt interfaces on InGaAs₂(001), and has no native oxide, interlayer, hydrogen or fixed charge. Both of the channel's faces end in Ga and In. The insulator has just enough extra anions to take the electrons of the faces' cut bonds. The channel is an unstrained, ordered cell of eight atoms, and not a random alloy. The insulator was melted and quenched between the faces by the learned potential PET-MAD, with every mass set to 25 u, under restraints that keep the channel whole, its back bonds free of anions, the anions apart and the film unpolarised. Then r²SCAN relaxed it for up to about eight steps at one k-point, with the channel's inner planes held, and lined up the two sides by the potentials at their atoms. The insulator's edges are medians over 6 cells of the glass alone, which PET-MAD quenched and r²SCAN relaxed. They are from PBE0 with 1/ε∞ of exact exchange, in one snapshot of PET-MAD's zero-point and 300 K vibrations. The channel's edges are HSE06's at r²SCAN's lattice, with the valence edge raised as spin–orbit coupling raises r²SCAN's. The code is our DFT code, but for the channel's lattice and spin–orbit shift and the glass's ε∞, which are VASP's.", "check_against_measurements": {"summary": "This method failed its check, against internal photoemission from one group on 12 channels and photoemission from seven groups on silicon. Between channels, a change in the insulator's conduction edge over the channel's valence edge was 0.68 eV off (root mean square), where 0.5 was allowed and predicting no change gives 0.70. A change of insulator was 0.69 eV off for electrons, against 0.64, and 0.87 for holes, against 0.92. Without silica, both were about twice as far off as predicting no change. Against internal photoemission, the conduction edges of insulators other than silica lay 0.5 eV too low on silicon, on average, and 0.5 eV too high on germanium. Barriers for holes were 0.7 eV too high on average, and Al₂O₃'s and HfO₂'s on silicon 0.9 to 2.3 eV too high. Nine of the alloy channels weren't compared, SiGe among them. The channel's gap, which the barrier for electrons subtracts, is unchecked, as are the density, the permittivity and the bonds.", "properties": {}}, "caveats": ["The potential feels no long-range field, and it sets where the ions near the interface end up, and so the interface's dipole. Melting eight pairs again in r²SCAN moved their mean barriers by up to 0.7 eV, and the standard errors leave that out.", "A stack has a gap if r²SCAN gives it over 0.3 eV at its one k-point. The others are averaged in, and the mean is unsound if they are the majority.", "By our own rule, a cell is partly crystallised if its cations' strongest Bragg peak is over half a perfect crystal's. Glassy ones have 0.15 to 0.4 of it, and some lie between.", "The hybrid's gaps of these glasses can miss those of real films by about 2 eV either way. Silica's is 9.9 eV against a measured 8.9 (Afanas'ev and Stesmans, 2000)."], "this_stack": {"electron_barrier_ev": 2.537, "hole_barrier_ev": 2.651, "r2scan_gap_at_one_k_point_ev": 1.511}, "mean_of_all_stacks": {"electron_barrier_ev": 2.447, "hole_barrier_ev": 2.742, "percent_with_a_gap": 100.0}, "partly_crystallised": false, "strongest_bragg_peak_of_the_cations": 0.222, "mean_atom_of_the_channel_faces": {"bonds_to_insulator_anions": 2.062, "bonds_to_insulator_cations": 0.188, "bonds_along_the_face": 0.0, "share_with_under_four_bonds": 0.062}, "largest_force_left_ev_angstrom": 0.046, "quench_ps": 14.1, "structure_from_learned_potential": {"lattice_angstrom": [[11.782, 0.0, 0.0], [0.0, 11.782, 0.0], [0.0, 0.0, 32.648]], "sites_fractional": [["Ga", 0.9651, 0.0029, 0.4496], ["In", 0.2587, 0.2571, 0.4502], ["Ga", 0.9866, 0.4988, 0.4497], ["In", 0.2627, 0.7765, 0.4532], ["Ga", 0.4686, 0.9783, 0.4544], ["In", 0.7772, 0.2974, 0.4598], ["Ga", 0.4966, 0.5253, 0.4363], ["In", 0.7779, 0.7739, 0.4656], ["As", 0.1107, 0.3725, 0.407], ["As", 0.3914, 0.1282, 0.407], ["As", 0.1009, 0.8761, 0.4082], ["As", 0.367, 0.6432, 0.3994], ["As", 0.618, 0.3787, 0.4084], ["As", 0.8736, 0.1458, 0.407], ["As", 0.6109, 0.8633, 0.4125], ["As", 0.8793, 0.6378, 0.4091], ["Ga", 0.9995, 0.2491, 0.3602], ["In", 0.2464, 0.9998, 0.3632], ["Ga", 0.9994, 0.75, 0.361], ["In", 0.2424, 0.4953, 0.3597], ["Ga", 0.5033, 0.2503, 0.3608], ["In", 0.7425, 0.9974, 0.3648], ["Ga", 0.5053, 0.7558, 0.3596], ["In", 0.7528, 0.5058, 0.3617], ["As", 0.1151, 0.125, 0.3158], ["As", 0.385, 0.375, 0.3158], ["As", 0.1151, 0.625, 0.3158], ["As", 0.385, 0.875, 0.3158], ["As", 0.6151, 0.125, 0.3158], ["As", 0.885, 0.375, 0.3158], ["As", 0.6151, 0.625, 0.3158], ["As", 0.885, 0.875, 0.3158], ["Ga", 0.0, 0.0, 0.2706], ["In", 0.25, 0.25, 0.2706], ["Ga", 0.0, 0.5, 0.2706], ["In", 0.25, 0.75, 0.2706], ["Ga", 0.5, 0.0, 0.2706], ["In", 0.75, 0.25, 0.2706], ["Ga", 0.5, 0.5, 0.2706], ["In", 0.75, 0.75, 0.2706], ["As", 0.1151, 0.375, 0.2255], ["As", 0.385, 0.125, 0.2255], ["As", 0.1151, 0.875, 0.2255], ["As", 0.385, 0.625, 0.2255], ["As", 0.6151, 0.375, 0.2255], ["As", 0.885, 0.125, 0.2255], ["As", 0.6151, 0.875, 0.2255], ["As", 0.885, 0.625, 0.2255], ["Ga", 0.0, 0.25, 0.1804], ["In", 0.25, 0.0, 0.1804], ["Ga", 0.0, 0.75, 0.1804], ["In", 0.25, 0.5, 0.1804], ["Ga", 0.5, 0.25, 0.1804], ["In", 0.75, 0.0, 0.1804], ["Ga", 0.5, 0.75, 0.1804], ["In", 0.75, 0.5, 0.1804], ["As", 0.1151, 0.125, 0.1353], ["As", 0.385, 0.375, 0.1353], ["As", 0.1151, 0.625, 0.1353], ["As", 0.385, 0.875, 0.1353], ["As", 0.6151, 0.125, 0.1353], ["As", 0.885, 0.375, 0.1353], ["As", 0.6151, 0.625, 0.1353], ["As", 0.885, 0.875, 0.1353], ["Ga", 0.998, 0.0065, 0.0891], ["In", 0.2456, 0.2572, 0.0891], ["Ga", 0.0055, 0.5016, 0.0901], ["In", 0.2503, 0.7512, 0.0878], ["Ga", 0.4983, 0.0015, 0.0923], ["In", 0.7498, 0.2502, 0.088], ["Ga", 0.5005, 0.5045, 0.0887], ["In", 0.7564, 0.7439, 0.0901], ["As", 0.132, 0.4, 0.0422], ["As", 0.3827, 0.1243, 0.0459], ["As", 0.1204, 0.8951, 0.0418], ["As", 0.3866, 0.626, 0.0422], ["As", 0.6255, 0.3849, 0.0405], ["As", 0.8906, 0.1353, 0.0397], ["As", 0.6229, 0.8839, 0.0509], ["As", 0.9034, 0.6309, 0.0441], ["Ga", 0.0098, 0.2824, 0.9995], ["In", 0.2211, 0.0527, 0.9943], ["Ga", 0.006, 0.7746, 0.9966], ["In", 0.2909, 0.4891, 0.9839], ["Ga", 0.4927, 0.2554, 0.0045], ["In", 0.7734, 0.9778, 0.0015], ["Ga", 0.508, 0.7687, 0.0049], ["In", 0.7871, 0.4954, 0.9965], ["Sc", 0.8101, 0.6876, 0.5655], ["O", 0.9701, 0.2269, 0.6145], ["Sc", 0.2088, 0.9945, 0.7038], ["O", 0.3499, 0.0002, 0.5699], ["O", 0.8694, 0.8378, 0.9792], ["O", 0.6433, 0.74, 0.8894], ["Ga", 0.0011, 0.1697, 0.5648], ["O", 0.1231, 0.1977, 0.9739], ["Sc", 0.7202, 0.0512, 0.5163], ["O", 0.2029, 0.6959, 0.6099], ["O", 0.0486, 0.0053, 0.4967], ["Sc", 0.7519, 0.9552, 0.7772], ["Sc", 0.9943, 0.1265, 0.7558], ["O", 0.3327, 0.8794, 0.6917], ["O", 0.2434, 0.3929, 0.8351], ["O", 0.826, 0.5052, 0.5671], ["O", 0.5404, 0.998, 0.8843], ["Sc", 0.0982, 0.6006, 0.7242], ["O", 0.8044, 0.121, 0.7587], ["Sc", 0.3244, 0.5161, 0.7963], ["Sc", 0.0325, 0.7884, 0.6085], ["Ga", 0.8594, 0.636, 0.7546], ["Ga", 0.0223, 0.5373, 0.8193], ["Ga", 0.2107, 0.2614, 0.5394], ["Sc", 0.5033, 0.9385, 0.5549], ["Ga", 0.0175, 0.1278, 0.6521], ["Sc", 0.5144, 0.0066, 0.9443], ["Sc", 0.5808, 0.668, 0.7848], ["Sc", 0.8501, 0.2856, 0.8335], ["O", 0.0624, 0.5513, 0.4973], ["O", 0.6572, 0.5876, 0.829], ["O", 0.8283, 0.9517, 0.479], ["Sc", 0.9116, 0.4745, 0.914], ["O", 0.6654, 0.9814, 0.5708], ["O", 0.8002, 0.123, 0.8615], ["Ga", 0.2055, 0.5026, 0.8797], ["O", 0.1601, 0.192, 0.8755], ["O", 0.9317, 0.7714, 0.5043], ["O", 0.2804, 0.6099, 0.8489], ["Sc", 0.2149, 0.0255, 0.881], ["O", 0.0371, 0.982, 0.8828], ["O", 0.723, 0.208, 0.5074], ["O", 0.7023, 0.7009, 0.5176], ["Sc", 0.4986, 0.9683, 0.6905], ["O", 0.7062, 0.3149, 0.8049], ["Ga", 0.1825, 0.5289, 0.6205], ["O", 0.9814, 0.1633, 0.8178], ["Ga", 0.3485, 0.7025, 0.5832], ["O", 0.481, 0.5802, 0.4855], ["Ga", 0.4987, 0.3175, 0.9221], ["O", 0.7085, 0.618, 0.7428], ["O", 0.6659, 0.9361, 0.9529], ["O", 0.4502, 0.1045, 0.6474], ["O", 0.5857, 0.8444, 0.6668], ["O", 0.6382, 0.3196, 0.7116], ["O", 0.2176, 0.8558, 0.8953], ["O", 0.5978, 0.072, 0.7997], ["O", 0.4049, 0.7162, 0.6358], ["O", 0.3361, 0.9202, 0.479], ["O", 0.0745, 0.5339, 0.6613], ["O", 0.1991, 0.4289, 0.9293], ["O", 0.1371, 0.5541, 0.78], ["Sc", 0.7503, 0.7643, 0.9396], ["Sc", 0.6754, 0.4827, 0.7018], ["Sc", 0.632, 0.4285, 0.8502], ["O", 0.3262, 0.0972, 0.7335], ["O", 0.5449, 0.1851, 0.9552], ["Sc", 0.3676, 0.7809, 0.7482], ["Sc", 0.5918, 0.2024, 0.6581], ["O", 0.9868, 0.3834, 0.8174], ["Sc", 0.4155, 0.039, 0.7876], ["O", 0.3272, 0.399, 0.7383], ["O", 0.9873, 0.74, 0.7416], ["O", 0.4172, 0.8705, 0.9727], ["Sc", 0.2128, 1.0, 0.5262], ["O", 0.6798, 0.8134, 0.8084], ["O", 0.5659, 0.2689, 0.8691], ["O", 0.3191, 0.4732, 0.6414], ["O", 0.8868, 0.0591, 0.5559], ["O", 0.0628, 0.9742, 0.7381], ["Sc", 0.6322, 0.1208, 0.8574], ["O", 0.2579, 0.6529, 0.7035], ["Sc", 0.1179, 0.2742, 0.8231], ["Sc", 0.9559, 0.8565, 0.6931], ["O", 0.2699, 0.3735, 0.4996], ["Ga", 0.8004, 0.9988, 0.6032], ["O", 0.5643, 0.4682, 0.5606], ["O", 0.9453, 0.1649, 0.7002], ["O", 0.4189, 0.7689, 0.8924], ["O", 0.8947, 0.6278, 0.8094], ["O", 0.556, 0.0005, 0.5004], ["O", 0.1429, 0.4762, 0.5697], ["O", 0.368, 0.2826, 0.8934], ["Sc", 0.4292, 0.408, 0.595], ["Sc", 0.0402, 0.811, 0.8949], ["O", 0.1521, 0.1139, 0.5702], ["O", 0.3964, 0.3452, 0.9718], ["O", 0.5674, 0.3503, 0.6274], ["O", 0.8118, 0.9143, 0.7222], ["O", 0.2918, 0.0729, 0.9352], ["Sc", 0.0563, 0.8429, 0.7859], ["O", 0.9197, 0.9876, 0.6487], ["Sc", 0.2991, 0.7774, 0.94], ["Sc", 0.2787, 0.7857, 0.8404], ["Sc", 0.2407, 0.5254, 0.5215], ["O", 0.4308, 0.6121, 0.7542], ["O", 0.7843, 0.4934, 0.6554], ["Sc", 0.3041, 0.1198, 0.6113], ["O", 0.8887, 0.4176, 0.4826], ["O", 0.9177, 0.3786, 0.9671], ["O", 0.8137, 0.5877, 0.9416], ["Sc", 0.5147, 0.6305, 0.9187], ["O", 0.3233, 0.2727, 0.5813], ["O", 0.6201, 0.0916, 0.7095], ["Sc", 0.9759, 0.4541, 0.5419], ["O", 0.1193, 0.8468, 0.6647], ["O", 0.094, 0.8624, 0.555], ["Sc", 0.689, 0.4686, 0.6008], ["O", 0.3873, 0.2136, 0.7975], ["O", 0.2191, 0.7011, 0.5095], ["O", 0.102, 0.7512, 0.9527], ["O", 0.0932, 0.7725, 0.8382], ["O", 0.8691, 0.7761, 0.8916], ["Ga", 0.9294, 0.0397, 0.8491], ["O", 0.5551, 0.4641, 0.9092], ["O", 0.3548, 0.6173, 0.9447], ["O", 0.1434, 0.2233, 0.7647], ["O", 0.545, 0.5679, 0.6775], ["O", 0.8051, 0.4024, 0.8756], ["O", 0.3193, 0.9779, 0.8339], ["O", 0.0479, 0.539, 0.8763], ["O", 0.9907, 0.6538, 0.5719], ["O", 0.1733, 0.0969, 0.6571], ["Sc", 0.5349, 0.8405, 0.8574], ["O", 0.9321, 0.5342, 0.7213], ["Ga", 0.2952, 0.2475, 0.7506], ["O", 0.4619, 0.773, 0.554], ["Sc", 0.7732, 0.7123, 0.8465], ["Ga", 0.0648, 0.7079, 0.5242], ["O", 0.4751, 0.9157, 0.7498], ["O", 0.7293, 0.1108, 0.6381], ["O", 0.9046, 0.9351, 0.8065], ["Ga", 0.4008, 0.3133, 0.8403], ["O", 0.2278, 0.8191, 0.7761], ["O", 0.3651, 0.5582, 0.5627], ["Sc", 0.6572, 0.2082, 0.7587], ["Sc", 0.2295, 0.2527, 0.9265], ["Ga", 0.9496, 0.9177, 0.5321], ["O", 0.8691, 0.8523, 0.5818], ["O", 0.4451, 0.7663, 0.8103], ["Sc", 0.7962, 0.0687, 0.6936], ["Ga", 0.5641, 0.7049, 0.6456], ["O", 0.6003, 0.6898, 0.9682], ["O", 0.468, 0.4442, 0.8211], ["O", 0.9201, 0.7222, 0.655], ["Sc", 0.381, 0.5239, 0.6975], ["O", 0.6561, 0.6505, 0.6014], ["Sc", 0.5513, 0.6239, 0.537], ["Ga", 0.919, 0.566, 0.6644], ["O", 0.2448, 0.1498, 0.4994], ["O", 0.049, 0.2927, 0.5341], ["Ga", 0.2612, 0.7634, 0.6614]]}, "structure_after_r2scan": {"lattice_angstrom": [[11.782, 0.0, 0.0], [0.0, 11.782, 0.0], [0.0, 0.0, 32.648]], "sites_fractional": [["Ga", 0.9622, 0.9885, 0.4504], ["In", 0.2549, 0.2406, 0.4508], ["Ga", 0.9923, 0.4915, 0.4487], ["In", 0.2666, 0.7644, 0.457], ["Ga", 0.4667, 0.9713, 0.4535], ["In", 0.7821, 0.2889, 0.4617], ["Ga", 0.4856, 0.5123, 0.438], ["In", 0.7792, 0.7567, 0.4665], ["As", 0.1118, 0.3629, 0.4069], ["As", 0.3918, 0.1223, 0.4064], ["As", 0.1033, 0.8668, 0.4102], ["As", 0.369, 0.64, 0.3999], ["As", 0.6177, 0.3732, 0.4108], ["As", 0.8754, 0.1387, 0.4081], ["As", 0.6108, 0.8556, 0.413], ["As", 0.8824, 0.6308, 0.4085], ["Ga", 0.9967, 0.2456, 0.3601], ["In", 0.2436, 0.9955, 0.3638], ["Ga", 0.9991, 0.7478, 0.3611], ["In", 0.2403, 0.4922, 0.3605], ["Ga", 0.5026, 0.2495, 0.3611], ["In", 0.7405, 0.9947, 0.3656], ["Ga", 0.5053, 0.755, 0.3595], ["In", 0.7496, 0.5022, 0.3627], ["As", 0.1151, 0.125, 0.3158], ["As", 0.385, 0.375, 0.3158], ["As", 0.1151, 0.625, 0.3158], ["As", 0.385, 0.875, 0.3158], ["As", 0.6151, 0.125, 0.3158], ["As", 0.885, 0.375, 0.3158], ["As", 0.6151, 0.625, 0.3158], ["As", 0.885, 0.875, 0.3158], ["Ga", 0.0, 0.0, 0.2706], ["In", 0.25, 0.25, 0.2706], ["Ga", 0.0, 0.5, 0.2706], ["In", 0.25, 0.75, 0.2706], ["Ga", 0.5, 0.0, 0.2706], ["In", 0.75, 0.25, 0.2706], ["Ga", 0.5, 0.5, 0.2706], ["In", 0.75, 0.75, 0.2706], ["As", 0.1151, 0.375, 0.2255], ["As", 0.385, 0.125, 0.2255], ["As", 0.1151, 0.875, 0.2255], ["As", 0.385, 0.625, 0.2255], ["As", 0.6151, 0.375, 0.2255], ["As", 0.885, 0.125, 0.2255], ["As", 0.6151, 0.875, 0.2255], ["As", 0.885, 0.625, 0.2255], ["Ga", 0.0, 0.25, 0.1804], ["In", 0.25, 0.0, 0.1804], ["Ga", 0.0, 0.75, 0.1804], ["In", 0.25, 0.5, 0.1804], ["Ga", 0.5, 0.25, 0.1804], ["In", 0.75, 0.0, 0.1804], ["Ga", 0.5, 0.75, 0.1804], ["In", 0.75, 0.5, 0.1804], ["As", 0.1151, 0.125, 0.1353], ["As", 0.385, 0.375, 0.1353], ["As", 0.1151, 0.625, 0.1353], ["As", 0.385, 0.875, 0.1353], ["As", 0.6151, 0.125, 0.1353], ["As", 0.885, 0.375, 0.1353], ["As", 0.6151, 0.625, 0.1353], ["As", 0.885, 0.875, 0.1353], ["Ga", 0.9991, 0.0025, 0.0888], ["In", 0.2478, 0.2536, 0.0892], ["Ga", 0.007, 0.4987, 0.0898], ["In", 0.2531, 0.747, 0.0875], ["Ga", 0.501, 0.9973, 0.092], ["In", 0.751, 0.2471, 0.0879], ["Ga", 0.5008, 0.5014, 0.0884], ["In", 0.7567, 0.742, 0.09], ["As", 0.1288, 0.3901, 0.0418], ["As", 0.3772, 0.1127, 0.0466], ["As", 0.1162, 0.883, 0.042], ["As", 0.3817, 0.6146, 0.0416], ["As", 0.6211, 0.3746, 0.0402], ["As", 0.886, 0.1235, 0.0395], ["As", 0.6194, 0.8756, 0.0493], ["As", 0.8981, 0.6208, 0.0438], ["Ga", 0.0053, 0.2673, 0.0006], ["In", 0.2173, 0.037, 0.9951], ["Ga", 0.0021, 0.758, 0.9965], ["In", 0.2825, 0.4679, 0.9828], ["Ga", 0.4892, 0.2389, 0.005], ["In", 0.7732, 0.9614, 0.9995], ["Ga", 0.505, 0.7531, 0.0044], ["In", 0.784, 0.4795, 0.9969], ["Sc", 0.7985, 0.6598, 0.5663], ["O", 0.9611, 0.1974, 0.6156], ["Sc", 0.1975, 0.9607, 0.7036], ["O", 0.3433, 0.9775, 0.5696], ["O", 0.8675, 0.8217, 0.9771], ["O", 0.6367, 0.7146, 0.8886], ["Ga", 0.9942, 0.1489, 0.5649], ["O", 0.117, 0.1805, 0.9753], ["Sc", 0.7177, 0.0372, 0.5158], ["O", 0.1917, 0.6701, 0.608], ["O", 0.0433, 0.9902, 0.498], ["Sc", 0.7405, 0.9229, 0.7759], ["Sc", 0.9816, 0.0912, 0.7554], ["O", 0.3233, 0.8488, 0.6911], ["O", 0.2311, 0.363, 0.8347], ["O", 0.8246, 0.4797, 0.5676], ["O", 0.5351, 0.9722, 0.8826], ["Sc", 0.0901, 0.5689, 0.7218], ["O", 0.794, 0.0884, 0.7573], ["Sc", 0.3147, 0.4841, 0.7956], ["Sc", 0.0248, 0.76, 0.6077], ["Ga", 0.8497, 0.5968, 0.7527], ["Ga", 0.0132, 0.5065, 0.818], ["Ga", 0.204, 0.2451, 0.5403], ["Sc", 0.4958, 0.9184, 0.551], ["Ga", 0.009, 0.0942, 0.6512], ["Sc", 0.5143, 0.9844, 0.9431], ["Sc", 0.5708, 0.6347, 0.7841], ["Sc", 0.8411, 0.2552, 0.8346], ["O", 0.0768, 0.542, 0.4943], ["O", 0.6472, 0.5568, 0.8288], ["O", 0.8234, 0.9363, 0.4785], ["Sc", 0.9018, 0.451, 0.9137], ["O", 0.6585, 0.9562, 0.5684], ["O", 0.7904, 0.092, 0.8617], ["Ga", 0.195, 0.4741, 0.8787], ["O", 0.1497, 0.1621, 0.8741], ["O", 0.9416, 0.7597, 0.4996], ["O", 0.2721, 0.5797, 0.848], ["Sc", 0.2054, 0.9959, 0.8801], ["O", 0.0281, 0.9515, 0.8813], ["O", 0.7322, 0.1956, 0.5091], ["O", 0.6985, 0.6711, 0.5161], ["Sc", 0.4881, 0.9383, 0.6895], ["O", 0.694, 0.2749, 0.807], ["Ga", 0.1788, 0.5048, 0.6182], ["O", 0.9705, 0.1316, 0.8175], ["Ga", 0.3318, 0.691, 0.5755], ["O", 0.4416, 0.5462, 0.4884], ["Ga", 0.4889, 0.2945, 0.9226], ["O", 0.6983, 0.579, 0.7415], ["O", 0.6658, 0.9162, 0.951], ["O", 0.4409, 0.0782, 0.6476], ["O", 0.5757, 0.8141, 0.6662], ["O", 0.6245, 0.2907, 0.7113], ["O", 0.2095, 0.8265, 0.8939], ["O", 0.5868, 0.0422, 0.7977], ["O", 0.393, 0.7083, 0.6284], ["O", 0.3384, 0.9101, 0.4805], ["O", 0.0673, 0.506, 0.6582], ["O", 0.1892, 0.4037, 0.9288], ["O", 0.127, 0.5235, 0.7782], ["Sc", 0.7456, 0.7432, 0.9383], ["Sc", 0.6581, 0.4531, 0.698], ["Sc", 0.6219, 0.3977, 0.8505], ["O", 0.3164, 0.0649, 0.7331], ["O", 0.5361, 0.1627, 0.9563], ["Sc", 0.3581, 0.7493, 0.7471], ["Sc", 0.5823, 0.1737, 0.6577], ["O", 0.9767, 0.3527, 0.8166], ["Sc", 0.4052, 0.0081, 0.7866], ["O", 0.3135, 0.366, 0.7383], ["O", 0.9767, 0.7054, 0.7398], ["O", 0.4152, 0.8525, 0.9709], ["Sc", 0.2067, 0.9841, 0.5265], ["O", 0.6696, 0.7808, 0.8069], ["O", 0.5543, 0.2407, 0.8706], ["O", 0.3114, 0.4465, 0.6409], ["O", 0.8808, 0.0354, 0.5564], ["O", 0.0519, 0.9397, 0.7379], ["Sc", 0.623, 0.0966, 0.8547], ["O", 0.2513, 0.623, 0.7009], ["Sc", 0.1074, 0.2426, 0.8213], ["Sc", 0.9444, 0.8223, 0.6919], ["O", 0.2678, 0.3517, 0.5005], ["Ga", 0.7915, 0.97, 0.6016], ["O", 0.5597, 0.438, 0.558], ["O", 0.9363, 0.1281, 0.6994], ["O", 0.4124, 0.7425, 0.8917], ["O", 0.8842, 0.595, 0.8076], ["O", 0.5531, 0.9952, 0.4993], ["O", 0.1483, 0.456, 0.5664], ["O", 0.3566, 0.2603, 0.8946], ["Sc", 0.4239, 0.384, 0.5947], ["Sc", 0.0333, 0.7815, 0.8943], ["O", 0.1459, 0.0945, 0.5708], ["O", 0.3959, 0.3305, 0.9725], ["O", 0.5617, 0.3258, 0.6276], ["O", 0.8019, 0.8821, 0.7213], ["O", 0.2758, 0.0486, 0.9345], ["Sc", 0.0455, 0.8084, 0.7845], ["O", 0.9101, 0.9537, 0.6473], ["Sc", 0.2948, 0.756, 0.9394], ["Sc", 0.2693, 0.7556, 0.8391], ["Sc", 0.2561, 0.5083, 0.5184], ["O", 0.42, 0.5784, 0.7536], ["O", 0.7729, 0.4647, 0.6541], ["Sc", 0.2956, 0.0947, 0.6113], ["O", 0.8937, 0.413, 0.4825], ["O", 0.9126, 0.3626, 0.968], ["O", 0.8058, 0.5664, 0.9411], ["Sc", 0.5094, 0.6073, 0.919], ["O", 0.3179, 0.2494, 0.5819], ["O", 0.6105, 0.0618, 0.7085], ["Sc", 0.979, 0.443, 0.541], ["O", 0.109, 0.8138, 0.6647], ["O", 0.0871, 0.843, 0.5568], ["Sc", 0.6838, 0.4369, 0.5982], ["O", 0.3694, 0.1813, 0.7988], ["O", 0.2288, 0.6927, 0.5171], ["O", 0.0983, 0.7308, 0.9533], ["O", 0.084, 0.741, 0.8374], ["O", 0.8624, 0.7467, 0.89], ["Ga", 0.9179, 0.0077, 0.8484], ["O", 0.5469, 0.4402, 0.9083], ["O", 0.3494, 0.5957, 0.9453], ["O", 0.131, 0.1882, 0.7635], ["O", 0.5272, 0.5437, 0.6749], ["O", 0.7957, 0.3732, 0.8761], ["O", 0.3104, 0.9447, 0.8329], ["O", 0.0372, 0.5102, 0.875], ["O", 0.9839, 0.6278, 0.5677], ["O", 0.1644, 0.0638, 0.657], ["Sc", 0.5265, 0.8131, 0.856], ["O", 0.9263, 0.5, 0.7188], ["Ga", 0.2828, 0.2143, 0.7503], ["O", 0.4576, 0.7526, 0.5485], ["Sc", 0.764, 0.682, 0.8455], ["Ga", 0.0664, 0.69, 0.5234], ["O", 0.4652, 0.885, 0.749], ["O", 0.719, 0.0797, 0.6371], ["O", 0.8934, 0.904, 0.8054], ["Ga", 0.3875, 0.2833, 0.8409], ["O", 0.2174, 0.786, 0.7747], ["O", 0.3678, 0.5397, 0.5646], ["Sc", 0.6476, 0.1765, 0.7577], ["Sc", 0.2149, 0.2262, 0.9249], ["Ga", 0.9463, 0.8969, 0.532], ["O", 0.8594, 0.8241, 0.5794], ["O", 0.4362, 0.7344, 0.8092], ["Sc", 0.7862, 0.036, 0.6923], ["Ga", 0.5467, 0.6791, 0.6421], ["O", 0.5959, 0.6716, 0.9681], ["O", 0.4575, 0.4111, 0.8204], ["O", 0.9091, 0.6896, 0.6521], ["Sc", 0.3695, 0.4913, 0.6975], ["O", 0.642, 0.6211, 0.5988], ["Sc", 0.54, 0.5961, 0.5368], ["Ga", 0.9108, 0.5327, 0.6619], ["O", 0.2359, 0.1329, 0.4996], ["O", 0.0424, 0.2753, 0.536], ["Ga", 0.2545, 0.7351, 0.6587]]}, "definitions": "The barrier for holes is the channel's valence edge less the insulator's, and that for electrons is the insulator's conduction edge less the channel's. By our own rule, the glass's valence edge passes over one filled level for every 20 anions, which in oxides usually puts it 0.2 to 0.7 eV under the highest, and with nitrogen can put it further. Its conduction edge passes over up to as many empty levels that are spread over fewer than ten atoms.", "run_times": ["r²SCAN and HSE06 on the channel's crystal in our DFT code (8 atoms): 279 s on 16 vCPUs (AMD EPYC).", "melt, quench and vibrations of the glass with PET-MAD, 6 runs (110 atoms): 2,546 to 2,725 s each on 4 vCPUs (Intel Xeon).", "r²SCAN relaxation of the glass in our DFT code, 6 runs (110 atoms): 106 to 721 s each on 16 vCPUs (AMD EPYC, Intel Xeon).", "levels of the glass in our DFT code, once with HSE06 and twice with dielectric-dependent PBE0, 6 runs (110 atoms): 258 to 551 s each on 16 vCPUs (AMD EPYC, Intel Xeon).", "melt and quench of the insulator on the channel with PET-MAD, 10 runs (250 atoms): 1,109 to 1,660 s each on 16 vCPUs (AMD EPYC).", "r²SCAN relaxation of the stack in our DFT code, 10 runs (250 atoms): 222 to 806 s each on 16 vCPUs (AMD EPYC, Intel Xeon)."]}